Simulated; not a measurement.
{"formula": "Sr4Ta2O9", "space_group": "P-3c1", "property": "phonon spectrum", "method": {"name": "harmonic phonons by finite displacements in r²SCAN", "program": "The DFT code for the forces and phonopy 4.13 for the interpolation, with our own scripts for the force constants and sums", "known_error": "In our tests of r²SCAN on insulators without moments, the highest optical frequency at Γ, without any longitudinal shift, was typically 1.3% from the measured one (91 crystals) and the entropy at 298 K 1.2% (62), with nine in ten within about 6 and 4%, but one soft polar mode was 30% too low."}, "notes": ["The force constants are from frozen waves at 4 distinct wavevectors, on a superlattice that is at least 11 Å across.", "The LO–TO splitting is from Born charges and ε∞ found by perturbation theory with r²SCAN.", "The sums over the modes are given whether or not the crystal survives to each temperature, and leave out anharmonicity and thermal expansion.", "An instability between the calculated wavevectors could be missed, as could a weak one to a uniform strain.", "The Debye temperature is that of a Debye spectrum with the same mean frequency, and can lie far from the usual one, which rests on the sound waves.", "The dispersion's lines are in the reciprocal axes of the conventional cell, and run from Γ up to the wave that doubles the primitive cell. A point with * is interpolated, which is least sure for the lowest branches, and can make a real mode imaginary. At ζ = 0 the longitudinal modes have their shift for that direction.", "The values leave out spin–orbit coupling.", "The remaining notes are on the crystal's structure and ground state.", "In a wide-gap oxide of Ti, V, Nb, Ta, Mo or W, the gap in r²SCAN is typically 0 to 15% below the measured edge of absorption, by our tests."], "caution": "Some of these results are doubtful; see the notes after them.", "values": {"has_imaginary_modes": null, "highest_frequency_cm-1": 758, "optical_frequencies_at_gamma_cm-1": [52, 52, 56, 56, 71, 86, 94, 99, 99, 110, 110, 112, 114, 117, 135, 135, 150, 150, 151, 160, 160, 160, 165, 184, 184, 188, 188, 189, 193, 193, 193, 193, 208, 217, 217, 220, 220, 232, 248, 257, 260, 260, 270, 270, 288, 302, 303, 321, 321, 340, 340, 353, 366, 366, 372, 372, 372, 372, 377, 377, 413, 417, 434, 441, 441, 442, 442, 510, 516, 516, 516, 516, 569, 569, 574, 574, 574, 574, 579, 579, 615, 619, 620, 719, 743, 755, 758], "frequencies_at_zone_boundary_cm-1": {"M": [16, 51, 59, 66, 72, 72, 76, 77, 86, 89, 91, 93, 96, 105, 107, 111, 114, 120, 122, 126, 143, 145, 147, 153, 153, 154, 163, 170, 172, 180, 184, 186, 201, 205, 206, 210, 213, 219, 228, 237, 237, 249, 257, 259, 263, 266, 272, 276, 304, 304, 322, 330, 335, 341, 352, 358, 367, 374, 375, 376, 391, 393, 395, 397, 410, 422, 438, 438, 442, 451, 506, 507, 517, 518, 540, 546, 577, 578, 586, 591, 592, 595, 615, 616, 670, 687, 722, 722, 753, 755], "A": [26, 26, 26, 26, 51, 51, 80, 80, 80, 80, 93, 93, 110, 110, 124, 124, 124, 124, 141, 141, 156, 156, 156, 156, 171, 171, 186, 186, 186, 186, 193, 193, 193, 193, 200, 200, 219, 219, 219, 219, 239, 239, 264, 264, 264, 264, 280, 280, 306, 306, 330, 330, 330, 330, 369, 369, 369, 369, 374, 374, 374, 374, 415, 415, 433, 433, 441, 441, 441, 441, 516, 516, 516, 516, 570, 570, 570, 570, 578, 578, 578, 578, 615, 615, 620, 620, 741, 741, 756, 756], "L": [36, 36, 64, 64, 74, 74, 82, 82, 84, 84, 88, 88, 100, 100, 109, 109, 117, 117, 123, 123, 143, 143, 146, 146, 160, 160, 165, 165, 179, 179, 182, 182, 204, 204, 206, 206, 216, 216, 231, 231, 246, 246, 257, 257, 266, 266, 271, 271, 304, 304, 332, 332, 338, 338, 351, 351, 372, 372, 375, 375, 391, 391, 396, 396, 418, 418, 438, 438, 446, 446, 507, 507, 518, 518, 543, 543, 577, 577, 588, 588, 593, 593, 615, 615, 679, 679, 722, 722, 754, 754]}, "dispersion_cm-1": {"(ζ, 0, 0)": {"ζ = 0": [0, 0, 0, 52, 52, 56, 56, 71, 86, 94, 99, 99, 110, 112, 114, 117, 119, 135, 135, 150, 150, 151, 160, 160, 160, 165, 184, 187, 188, 188, 189, 193, 193, 193, 197, 208, 217, 220, 220, 231, 232, 248, 257, 260, 260, 270, 273, 288, 302, 303, 321, 321, 340, 340, 353, 366, 366, 372, 372, 372, 377, 377, 410, 413, 417, 434, 441, 442, 442, 485, 510, 516, 516, 516, 517, 569, 569, 574, 574, 574, 576, 579, 615, 619, 620, 707, 719, 743, 755, 758], "ζ = 1/4*": [30, 43, 53, 57, 67, 69, 71, 78, 85, 90, 91, 95, 97, 108, 115, 116, 118, 122, 132, 136, 142, 148, 154, 155, 155, 167, 167, 168, 174, 183, 189, 189, 198, 199, 202, 204, 219, 222, 228, 228, 245, 248, 254, 262, 264, 270, 272, 277, 301, 303, 323, 324, 341, 341, 347, 359, 370, 372, 375, 376, 379, 382, 406, 411, 413, 422, 439, 439, 466, 477, 498, 500, 516, 516, 535, 536, 575, 578, 578, 583, 584, 591, 607, 612, 668, 700, 720, 731, 753, 756], "ζ = 1/2": [16, 51, 59, 66, 72, 72, 76, 77, 86, 89, 91, 93, 96, 105, 107, 111, 114, 120, 122, 126, 143, 145, 147, 153, 153, 154, 163, 170, 172, 180, 184, 186, 201, 205, 206, 210, 213, 219, 228, 237, 237, 249, 257, 259, 263, 266, 272, 276, 304, 304, 322, 330, 335, 341, 352, 358, 367, 374, 375, 376, 391, 393, 395, 397, 410, 422, 438, 438, 442, 451, 506, 507, 517, 518, 540, 546, 577, 578, 586, 591, 592, 595, 615, 616, 670, 687, 722, 722, 753, 755]}, "(ζ, ζ, 0)": {"ζ = 0": [0, 0, 0, 52, 52, 56, 56, 71, 86, 94, 99, 99, 110, 112, 114, 117, 119, 135, 135, 150, 150, 151, 160, 160, 160, 165, 184, 187, 188, 188, 189, 193, 193, 193, 197, 208, 217, 220, 220, 231, 232, 248, 257, 260, 260, 270, 273, 288, 302, 303, 321, 321, 340, 340, 353, 366, 366, 372, 372, 372, 377, 377, 410, 413, 417, 434, 441, 442, 442, 485, 510, 516, 516, 516, 517, 569, 569, 574, 574, 574, 576, 579, 615, 619, 620, 707, 719, 743, 755, 758], "ζ = 1/3*": [7, 43, 58, 58, 73, 73, 82, 82, 91, 91, 92, 92, 107, 107, 109, 109, 110, 114, 123, 123, 129, 129, 138, 138, 156, 156, 167, 167, 178, 181, 196, 196, 196, 196, 209, 219, 219, 223, 226, 226, 231, 253, 256, 265, 266, 266, 276, 276, 300, 304, 328, 328, 335, 350, 350, 353, 373, 373, 377, 377, 393, 394, 403, 403, 410, 410, 442, 447, 454, 454, 456, 456, 537, 537, 540, 540, 582, 582, 587, 589, 589, 589, 646, 646, 656, 656, 719, 726, 752, 757], "ζ = 1/2": [16, 51, 59, 66, 72, 72, 76, 77, 86, 89, 91, 93, 96, 105, 107, 111, 114, 120, 122, 126, 143, 145, 147, 153, 153, 154, 163, 170, 172, 180, 184, 186, 201, 205, 206, 210, 213, 219, 228, 237, 237, 249, 257, 259, 263, 266, 272, 276, 304, 304, 322, 330, 335, 341, 352, 358, 367, 374, 375, 376, 391, 393, 395, 397, 410, 422, 438, 438, 442, 451, 506, 507, 517, 518, 540, 546, 577, 578, 586, 591, 592, 595, 615, 616, 670, 687, 722, 722, 753, 755]}, "(0, 0, ζ)": {"ζ = 0": [0, 0, 0, 52, 52, 56, 56, 71, 94, 99, 99, 104, 110, 110, 112, 114, 117, 135, 135, 150, 150, 151, 160, 160, 160, 184, 184, 185, 188, 188, 189, 193, 193, 193, 193, 208, 217, 217, 220, 220, 232, 248, 260, 260, 269, 270, 270, 288, 303, 307, 321, 321, 340, 340, 366, 366, 372, 372, 372, 372, 377, 377, 413, 417, 432, 434, 441, 441, 442, 442, 516, 516, 516, 516, 569, 569, 574, 574, 574, 574, 579, 579, 615, 616, 619, 620, 740, 743, 755, 758], "ζ = 1/4*": [13, 13, 27, 40, 40, 67, 68, 68, 92, 92, 93, 98, 105, 115, 116, 116, 129, 132, 132, 148, 152, 152, 158, 158, 164, 180, 184, 184, 188, 188, 193, 193, 193, 193, 194, 206, 217, 217, 220, 220, 234, 245, 262, 262, 268, 268, 273, 286, 304, 307, 324, 324, 337, 337, 367, 367, 371, 371, 373, 373, 376, 376, 414, 416, 433, 434, 441, 441, 442, 442, 516, 516, 516, 516, 569, 569, 572, 572, 576, 576, 579, 579, 615, 616, 619, 620, 740, 742, 755, 757], "ζ = 1/2": [26, 26, 26, 26, 51, 51, 80, 80, 80, 80, 93, 93, 110, 110, 124, 124, 124, 124, 141, 141, 156, 156, 156, 156, 171, 171, 186, 186, 186, 186, 193, 193, 193, 193, 200, 200, 219, 219, 219, 219, 239, 239, 264, 264, 264, 264, 280, 280, 306, 306, 330, 330, 330, 330, 369, 369, 369, 369, 374, 374, 374, 374, 415, 415, 433, 433, 441, 441, 441, 441, 516, 516, 516, 516, 570, 570, 570, 570, 578, 578, 578, 578, 615, 615, 620, 620, 741, 741, 756, 756]}}, "density_of_states": {"bin_width_cm-1": 40, "percent_of_modes": [1, 7, 11, 9, 9, 8, 8, 2, 6, 8, 6, 3, 3, 4, 7, 2, 1, 1, 4]}, "mean_frequency_cm-1": 311, "mean_frequency_by_element_cm-1": {"Sr": 146, "Ta": 175, "O": 416}, "debye_temperature_of_the_mean_frequency_K": 598, "widest_gap_cm-1": 14, "branch_groups": [{"branches": 48, "range_cm-1": [0, 288], "kinetic_energy_percent": {"Sr": 49, "O": 30, "Ta": 22}}, {"branches": 2, "range_cm-1": [300, 307], "kinetic_energy_percent": {"O": 86, "Sr": 13}}, {"branches": 36, "range_cm-1": [321, 707], "kinetic_energy_percent": {"O": 95}}, {"branches": 2, "range_cm-1": [719, 743], "kinetic_energy_percent": {"O": 99}}, {"branches": 2, "range_cm-1": [752, 758], "kinetic_energy_percent": {"O": 98}}], "zero_point_energy_meV_per_atom": 57.9, "vibrational_free_energy_meV_per_atom": {"50 K": 58, "100 K": 55, "200 K": 43, "298 K": 23, "600 K": -77, "1000 K": -266}, "vibrational_entropy_J_per_K_mol_atoms": {"50 K": 2.3, "100 K": 7.0, "200 K": 16.2, "298 K": 23.5, "600 K": 38.9, "1000 K": 51.2}, "isochoric_heat_capacity_J_per_K_mol_atoms": {"50 K": 4.3, "100 K": 9.7, "200 K": 16.6, "298 K": 20.1, "600 K": 23.5, "1000 K": 24.4}, "isochoric_specific_heat_at_298_K_J_per_g_K": 0.352, "mean_on_site_force_constant_N_per_m": {"Sr": 135, "Ta": 540, "O": 191}, "rms_displacement_along_one_axis_at_298_K_Å": null, "rms_displacement_along_one_axis_at_0_K_Å": null, "rms_displacement_by_axis_at_298_K_Å": null}, "structure": {"cell": {"a": 5.905, "c": 15.168}, "sites": [["Sr", "4d", "1/3", "2/3", 0.0286], ["Sr", "4d", "1/3", "2/3", 0.3008], ["Ta", "4c", 0, 0, 0.1487], ["O", "6f", 0.2478, 0, 0.25], ["O", "12g", 0.0437, 0.3103, 0.9079]], "relaxed_in": "r²SCAN", "starting_structure": "a calculated one from the Materials Project"}, "ground_state": {"method": "r²SCAN", "program": "dft", "energy_above_hull_meV_per_atom": 42, "magnetic_order": "none"}, "notes_on_the_results": {"notes": ["The optical frequencies at Γ are without the shift of the longitudinal modes, which takes none above the highest.", "The zone's boundary is listed only where a wave doubles the cell. The softest mode there has 44% of its kinetic energy on Ta, 37% on O and 20% on Sr. O moves furthest.", "A mode at Γ or on the zone's boundary is too soft, beside the calculation's noise, to be sure of its frequency or that it's real, so the displacements are unsettled and may be far off, and the sums at 50 to 200 K are less sure than the rest.", "The remaining notes are on the crystal's structure and ground state.", "The crystal lies 42 meV per atom above another structure of this formula, one from Alexandria in space group P2_1/c."]}, "run_times": {"this_property": ["r²SCAN single point (30 atoms, 32 k-points): 16 s on 4 vCPUs (AMD EPYC).", "r²SCAN single point, 70 runs: from 12 s (30 atoms, 32 k-points) to 36 s (60 atoms, 16 k-points) on 16 vCPUs, summing to 27 min.", "r²SCAN DFPT permittivity and Born charges with their ground state (30 atoms, 36 k-points, further k-points of its own for the field's response): 13 s on 16 vCPUs (AMD EPYC).", "phonopy, phonon spectrum and thermal properties from given force constants (30 atoms): 6 s on 4 vCPUs (AMD EPYC).", "phonopy, phonon density of states from given force constants (30 atoms): 4 s on 4 vCPUs (AMD EPYC).", "phonopy, phonon dispersion from given force constants (30 atoms): 2 s on 4 vCPUs (AMD EPYC).", "Together these used 7.4 vCPU-hours."]}}